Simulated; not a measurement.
{"formula": "Na2BiSnBr8", "space_group": "P2/m", "property": "effective masses", "method": {"name": "r²SCAN+rVV10 without spin–orbit coupling or phonons, as the bare bands' conductivity masses, averaged over each edge's carriers at 300 K", "program": "The DFT code and BoltzTraP2 26.3.1", "known_error": "We have no test on magnets, whose masses depend strongly on the functional."}, "notes": ["A carrier's mass is the harmonic mean over directions.", "The distance to the next band is the least at one k-point, among the states within 0.1 eV of the edge.", "The moments are held in their order, which a real crystal may have lost at 300 K. Another order, even of nearly the same energy, can halve or double a heavy mass.", "The remaining notes are on the crystal's structure and ground state.", "Without spin–orbit coupling, the gap in r²SCAN+rVV10 of a compound of Pb, Bi or Po can be far wider than the real one, as it is in PbTe and Bi₂Te₃.", "r²SCAN+rVV10 can choose the wrong magnetic order, or give one to a crystal that really has none."], "caution": "Some of these results are doubtful; see the notes after them.", "structure": {"cell": {"a": 6.533, "b": 8.474, "c": 6.88, "beta": 93.33}, "sites": [["Na", "2i", 0, 0.2506, 0], ["Bi", "1g", 0.5, 0, 0.5], ["Sn", "1h", 0.5, 0.5, 0.5], ["Br", "2m", 0.2498, 0, 0.1528], ["Br", "2n", 0.2521, 0.5, 0.1676], ["Br", "4o", 0.2591, 0.2556, 0.6505]], "relaxed_in": "r²SCAN+rVV10", "starting_structure": "a calculated one from the Alexandria database"}, "values": {"electron_mass_mₑ": 2.7, "electron_masses_by_direction_mₑ": {"at 5° from [101]": 1.1, "along b": 8.2, "at 8° from [10−1]": 11}, "electron_density_of_states_mass_mₑ": 5.4, "effective_density_of_conduction_states_at_300_K_per_cm3": 3.2e+20, "distance_to_the_next_conduction_band_of_its_spin_eV": 1.51, "hole_mass_mₑ": 2.8, "hole_masses_by_direction_mₑ": {"at 2° from [101]": 1.2, "along b": 6.3, "along [10−1]": 8.5}, "hole_density_of_states_mass_mₑ": 4.6, "effective_density_of_valence_states_at_300_K_per_cm3": 2.5e+20, "distance_to_the_next_valence_band_of_its_spin_eV": 0.96}, "ground_state": {"method": "r²SCAN+rVV10", "program": "dft", "energy_above_hull_meV_per_atom": 72, "magnetic_order": "antiferromagnetic"}, "notes_on_the_results": {"notes": ["The gap of these bands, 0.28 eV, is well under HSE06's, 0.76, so their edges may be other states than the real ones, or have other shapes.", "The magnetic cell is twice as large as the crystal's primitive cell. That folds the bands, so the next band can be the same one, brought from another wavevector."]}, "run_times": {"this_property": ["r²SCAN+rVV10 single point with band energies, 6 runs (24 atoms, 60 k-points, spin-polarised): from 11 s (bands at 2 k-points) to 2.8 min (bands at 260 k-points) on 16 vCPUs, summing to 9.4 min.", "BoltzTraP2, band interpolation and Boltzmann transport (24 atoms, 4 bands, 446 irreducible k-points): 3 s on 4 vCPUs (AMD EPYC).", "Together these used 2.5 vCPU-hours."]}}